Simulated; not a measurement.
{"formula": "W2MoTe2Se4", "space_group": "P3m1", "property": "band gap", "method": {"name": "HSE06, without phonons or spin–orbit coupling, but for the values that name the coupling", "program": "dft", "known_error": "In our tests on 150 semiconductors to which it gave 1 to 4 eV, HSE06 missed the measured gap by 0.3 eV on average, and was up to about 1 eV too narrow in ionic ones."}, "notes": ["The change that spin–orbit coupling makes to the gap is from HSE06 made self-consistent with it.", "In our tests on 16 gaps under 4 eV, HSE06 with the coupling was 0.2 eV narrower than measured on average, and it can be 1 eV narrower in an ionic crystal."], "structure": {"cell": {"a": 3.372, "c": 20.933}, "sites": [["W", "1a", 0, 0, 0], ["W", "1b", "1/3", "2/3", 0.311], ["Mo", "1a", 0, 0, 0.6403], ["Te", "1b", "1/3", "2/3", 0.5514], ["Te", "1b", "1/3", "2/3", 0.7292], ["Se", "1a", 0, 0, 0.2327], ["Se", "1a", 0, 0, 0.3894], ["Se", "1b", "1/3", "2/3", 0.0784], ["Se", "1b", "1/3", "2/3", 0.9216]], "relaxed_in": "r²SCAN+rVV10", "starting_structure": "a calculated one from the Alexandria database"}, "values": {"band_gap_eV": 1.15, "gap_type": "indirect", "valence_top_at": "L", "conduction_bottom_at": "K", "least_direct_gap_eV": 1.25, "least_direct_gap_at": "H", "band_gap_with_spin_orbit_eV": 1.06, "gap_type_with_spin_orbit": "direct, or nearly so", "least_direct_gap_with_spin_orbit_eV": 1.06}, "ground_state": {"method": "r²SCAN+rVV10", "program": "dft", "energy_above_hull_meV_per_atom": 40, "band_gap_eV": 0.87, "band_gap_with_spin_orbit_eV": 0.8, "magnetic_order": "none"}, "run_times": {"this_property": ["HSE06 single point with band energies, 2 runs (9 atoms): 14 s (25 k-points, bands at 3 k-points) and 73 s (144 k-points, bands at 4 k-points) on 16 vCPUs (AMD EPYC).", "HSE06 single point (9 atoms, 144 k-points): 31 s on 16 vCPUs (AMD EPYC).", "HSE06+SOC single point with band energies (9 atoms, 25 k-points, bands at 3 k-points): 3.0 min on 16 vCPUs (AMD EPYC).", "Together these used 79 vCPU-minutes."]}}